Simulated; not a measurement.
{"formula": "Mg2Ni3Ga", "space_group": "R-3m", "property": "surface energy and work function", "of": {"face": "(0 0 0 1)", "termination": "half a plane of Ga, with Mg at 0.49 Å beneath it as cut"}, "method": {"name": "r²SCAN on a slab", "program": "dft", "known_error": "In our r²SCAN tests, work functions were 0.2 eV too low on average and up to 0.7 (37 faces of 16 crystals), and five elements' mean surface energies within 21% of measurement; compounds' are untested."}, "notes": ["The slab has no spin, so any moment that Ni would take up at the face is left out.", "The surface stress is rough: in our test on one face of a metal, it went from 0.8 to 1.9 N/m with the mesh and the thickness.", "The cut leaves half of one plane on each side, and a face that ends in a whole plane can have very different values.", "The cut breaks 28.0 Mg–Ni (2.79 Å), 14.0 Mg–Ga (2.91 Å), 14.0 Mg–Mg (3.03 Å) and 14.0 Ni–Ga (2.38 Å) bonds per nm², for the two new faces together.", "The slab is bare and stoichiometric. A learned potential (PET-OMat) chose its cut and starting positions, from which r²SCAN relaxed it. A reconstruction may have been missed, and no other thickness was tried."], "structure": {"cell": {"a": 4.971, "c": 11.385}, "sites": [["Mg", "6c", 0, 0, 0.3766], ["Ni", "9d", 0.5, 0, 0.5], ["Ga", "3a", 0, 0, 0]], "relaxed_in": "r²SCAN", "starting_structure": "a calculated one from the Open Quantum Materials Database", "slab": {"atoms": 48, "thickness_A": 15.2, "surface_cell": {"a": 4.97, "b": 8.61, "gamma": 90.0}}}, "values": {"surface_energy_J_per_m2": 1.73, "work_function_eV": 3.74, "tensile_surface_stress_averaged_over_directions_N_per_m": 2.2, "outer_atoms_move_out_from_slab_middle_A": {"Ga": -0.05}}, "ground_state": {"method": "r²SCAN", "program": "dft", "energy_above_hull_meV_per_atom": 0, "magnetic_order": "none"}, "notes_on_the_results": {"notes": ["Another cut of this face gives 1.72 J/m², as the mean of its two sides."]}, "run_times": {"this_property": ["The learned potential PET-OMat, first guess at the structure, which DFT may not use (6 atoms): 11 s on 4 vCPUs (AMD EPYC).", "The learned potential PET-OMat, screening and relaxations of candidate slabs, 3 runs (at most 112 atoms): from 42 s (1 face) to 2.3 min (12 faces) on 16 vCPUs (AMD EPYC), summing to 4.3 min.", "r²SCAN relaxation in a fixed cell, 7 runs (cell with vacuum, 4 steps): from 25 s (24 atoms, 64 k-points) to 6.9 min (48 atoms, 40 k-points) on 16 vCPUs (Intel Xeon), summing to 15 min.", "r²SCAN single point, 10 runs: from 36 s (24 atoms, 121 k-points, cell with vacuum) to 4.0 min (48 atoms, 84 k-points, cell with vacuum) on 16 vCPUs (Intel Xeon), summing to 20 min.", "r²SCAN single point, 3 runs (6 atoms): from 46 s (2,448 k-points) to 99 s (2,508 k-points) on 4 vCPUs (Intel Xeon), summing to 3.3 min.", "Together these used 11 vCPU-hours.", "These runs were for 7 cuts of its faces together."]}}